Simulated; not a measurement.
{"what": "The passage of one Au atom through monolayer 1T-PtSe₂ with no defect.", "series": ["Metals through monolayer 1T-PtSe₂ with no defect (the metal changes)", "Au through openings in monolayer 1T-PtSe₂ (the opening changes)", "Au through sheets with no defect (the sheet changes)"], "method": "Plane-wave PAW DFT in our DFT code, with a smooth cutoff about 570 eV, Gaussian smearing of 0.01 eV, a dipole correction and a search for lower electronic states at each minimum and top. Structures, and every value that names no other method, are from r²SCAN+rVV10 on Γ alone, at its own lattice constant. The values of HSE06+rVV10, rev-vdW-DF2, RPBE are single points at those structures, and not their own minima or saddles. HSE06's rVV10 has our DFT code's own fitted damping. RPBE has no dispersion. Each value under energies includes the change that r²SCAN+rVV10 gave on a Γ-centred 3×3 k-mesh. The periodic cell is neutral, with one guest, and the sheet free-standing, with no substrate, metal film or field. Energies are static, with no zero-point or thermal terms, and with collinear spin and no spin–orbit coupling.", "search": "The learned potential PET-MAD-S 1.6 proposed the structures: it dropped the atom on up to ten spots of each face (or of one, where they're alike) and put it at 16 random places in the sheet, all within 2.4 Å of the cell's middle, and relaxed 4 ways through, of which 3 had their minima relaxed in DFT. The minima and tops given here were then relaxed in r²SCAN+rVV10, with every atom free and the cell fixed, the tops by a climbing elastic band. The atom was also dropped on any of the usual sites that those lacked in r²SCAN+rVV10 itself. The path is the lowest over all those hops, which may be joined through copies by symmetry. Hops that looked far lower than the highest weren't climbed. No path was tried on which the atom stays behind in place of one of the sheet's, so a lower route may exist. Bands were split at their relaxed dips, which then count as stops. The landings and the path were chosen on the coarser k-mesh. In choosing the deepest minimum, two more within 0.15 eV of the lowest were also compared on the finer one.", "lab_check": "The barriers are unchecked, as we found no measured one for a metal's passage through a known opening. Against related measurements, mostly on supported sheets or bulk crystals, r²SCAN+rVV10 missed two of our marks. Taking a top under the free atom's energy plus 0.3 eV as passable, it gave 4 of 5 reported outcomes (3 of them inferred with DFT's help), but not the only one that was blocked, Au at bilayer silica. For K on graphene it gave a binding 46% (0.46 eV) stronger, and a height just over 7% lower, than those on graphite, against marks of 25% and 7%. It met our marks on 6 bond lengths in graphene's holes (1.2% off on average; 4 are EXAFS fits of N-doped carbon powders) and on adatoms' sites and magnetism (5 of 6 right, but not Co's site).", "known_errors": "The search can miss a lower path or minimum. A second one, with other random starts and twice the effort, moved 5 of 58 random cases' barriers by over 0.1 eV: one down by 0.4 eV (53%), and four up by 8 to 14%. Another learned potential led DFT to a barrier over 0.1 eV lower in 2 of 27 (by 4 to 5%), and to such a deeper minimum in 1 of 28 (by 7% of its binding). Cells about twice as large moved 10 barriers by 0.05 eV on average (1.5% of their mean, but 45% of the smallest), and their binding energies by up to 7%, though the cases that depend most on the k-mesh weren't among them. In 4 cases VASP, on the same structures, differed by up to 0.02 eV in the barrier (at most 8%) and up to 0.13 eV in the binding energy (29% of that one).", "definitions": "A minimum counts if the guest has pulled none of the sheet's atoms from its place, or else only where no other was found. A landing is the lowest such one that an atom dropped from that side relaxed into, which can lie within the sheet, or at which the proposed paths stopped at over 1.8 Å from the middle on that side, if the way from there has the same top. A barrier is the path's top over that landing, so it leaves out the energy to get away again afterwards. The binding energy is the free atom's and the empty sheet's, less that of the deepest minimum that counts, which needn't lie on the path. A height is over the sheet's middle plane, as that lies about the atom. The solid metal is fcc Au.", "doubts": ["Some of these results are doubtful; see the notes after them."], "empty_sheet": {"cell": "Pt16Se32", "unstrained_lattice_constant_A": 3.684, "faces_are_alike": true, "widest_straight_channel_radius_to_the_nuclei_A": 1.22, "cell_moment_muB": {"r²SCAN+rVV10": 0.0, "HSE06+rVV10": 0.0, "rev-vdW-DF2": 0.0, "RPBE": 0.0}, "highest_filled_and_lowest_empty_level_from_the_upper_vacuum_eV": {"r²SCAN+rVV10": [-5.87, -4.3], "HSE06+rVV10": [-6.06, -4.14]}}, "free_atom_moment_muB": {"r²SCAN+rVV10": 1.0, "HSE06+rVV10": 1.0, "rev-vdW-DF2": 1.0, "RPBE": 1.0}, "energies": {"barrier_from_above_eV": {"r²SCAN+rVV10": 1.94, "HSE06+rVV10": 2.2, "rev-vdW-DF2": 1.76, "RPBE": 1.82}, "binding_energy_eV": {"r²SCAN+rVV10": 1.54, "HSE06+rVV10": 1.36, "rev-vdW-DF2": 1.39, "RPBE": 0.7}, "top_over_the_free_atom_eV": {"r²SCAN+rVV10": 0.41, "HSE06+rVV10": 0.84, "rev-vdW-DF2": 0.37, "RPBE": 1.11}, "deepest_minimum_over_the_solid_metal_eV": {"r²SCAN+rVV10": 2.28}, "top_over_the_solid_metal_eV": {"r²SCAN+rVV10": 4.22}}, "agreement": {"barrier_from_above": "The 4 functionals span 0.44 eV (23% of r²SCAN+rVV10's value), and agree on the sign.", "binding_energy": "The 4 functionals span 0.84 eV (55% of r²SCAN+rVV10's value), and agree on the sign.", "top_over_the_free_atom": "The 4 functionals span 0.74 eV (180% of r²SCAN+rVV10's value), and agree on the sign."}, "rates": {"about": "log₁₀ of the passages a second of an atom at the upper landing, by Arrhenius's law with an assumed, and not calculated, attempt frequency of 10¹³ per second. It leaves out getting away on the far side, and the atom's leaving by easier ways.", "at_100_C": {"r²SCAN+rVV10": -13.2, "HSE06+rVV10": -16.7, "rev-vdW-DF2": -10.8, "RPBE": -11.6, "spread_in_decades": 5.9}, "at_400_C": {"r²SCAN+rVV10": -1.5, "HSE06+rVV10": -3.5, "rev-vdW-DF2": -0.2, "RPBE": -0.6, "spread_in_decades": 3.3}}, "landing_from_above": {"height_A": 3.02, "nearest_neighbours_A": {"Se": [2.69, 2.69, 2.69]}, "guest_hirshfeld_moment_muB": 0.2, "guest_bader_charge_e": 0.02, "largest_move_of_a_sheet_atom_A": 0.06, "cell_moment_muB": {"r²SCAN+rVV10": 1.0, "HSE06+rVV10": 1.0, "rev-vdW-DF2": 1.0, "RPBE": 1.0}, "about_the_moments": "On the finer k-mesh r²SCAN+rVV10 gives the cell 0.78 μB, so these moments, and the splitting of any levels, come partly from the coarser one.", "highest_filled_and_lowest_empty_level_from_the_upper_vacuum_eV": {"r²SCAN+rVV10": [-5.24, -4.93], "HSE06+rVV10": [-5.33, -4.75]}}, "top_of_the_path": {"height_A": -1.31, "nearest_neighbours_A": {"Se": [2.54], "Pt": [2.59, 2.67, 2.87]}, "guest_hirshfeld_moment_muB": 0.05, "guest_bader_charge_e": 0.04, "sheet_bonds_opened": ["Pt–Se from 2.51 to 5.06 Å", "Pt–Se from 2.51 to 4.21 Å", "Pt–Se from 2.51 to 3.92 Å"], "sheet_bonds_made": ["Se–Se from 3.68 to 2.42 Å"], "largest_move_of_a_sheet_atom_A": 2.51, "cell_moment_muB": {"r²SCAN+rVV10": 1.0, "HSE06+rVV10": 1.0, "rev-vdW-DF2": 1.0, "RPBE": 1.0}, "highest_filled_and_lowest_empty_level_from_the_upper_vacuum_eV": {"r²SCAN+rVV10": [-5.49, -5.31], "HSE06+rVV10": [-5.72, -5.27]}, "energy_of_bending_the_sheet_alone_eV": 4.47}, "path": {"about": "From above to below, in r²SCAN+rVV10, without the finer mesh. Energies count from the landing from above, and the images' include the smearing's entropy.", "steps": [{"minimum_eV": 0.0, "height_A": 3.02, "nearest_neighbours_A": {"Se": [2.69, 2.69, 2.69]}}, {"hop": "not climbed, as it looked far lower than the highest"}, {"minimum_eV": 0.03, "height_A": 2.08, "nearest_neighbours_A": {"Se": [2.41, 2.41], "Pt": [2.67]}}, {"hop": "climbed", "top_eV": 1.67, "images_height_A": [2.08, 1.65, 1.05, 0.47, -0.38, -0.88, -1.31, -1.51, -1.58], "images_eV": [0.03, 0.67, 1.62, 1.43, 1.48, 1.52, 1.67, 0.35, -0.04], "images_cell_moment_muB": [1.0, 1.0, 1.0, 1.0, 1.0, 1.0, 1.0, 1.0, 1.0]}, {"minimum_eV": -0.04, "height_A": -1.58, "nearest_neighbours_A": {"Se": [2.48], "Pt": [2.61, 2.67, 2.71]}}, {"hop": "climbed", "top_eV": 0.67, "images_height_A": [-1.58, -1.55, -1.53, -1.84, -1.84, -2.11, -2.07], "images_eV": [-0.04, 0.25, 0.67, 0.56, 0.58, 0.17, 0.03], "images_cell_moment_muB": [1.0, 1.0, 1.0, 1.0, 1.0, 1.0, 1.0]}, {"minimum_eV": 0.03, "height_A": -2.08, "nearest_neighbours_A": {"Se": [2.41, 2.41], "Pt": [2.67]}}, {"hop": "not climbed, as it looked far lower than the highest"}, {"minimum_eV": 0.0, "height_A": -3.02, "nearest_neighbours_A": {"Se": [2.69, 2.69, 2.69]}}], "higher_paths_tops_eV": [2.15, 2.15, 2.15]}, "structures": {"about": "Cartesian positions in Å, from r²SCAN+rVV10, of the guest and of 24 of the sheet's atoms about its way.", "cell": [[14.737, 0.0, 0.0], [-7.368, 12.763, 0.0], [0.0, 0.0, 17.0]], "empty": ["Pt -0.92 1.60 0.00", "Se 0.92 0.53 1.33", "Se -0.92 -0.53 -1.33", "Pt -2.76 4.79 0.00", "Se -0.92 3.72 1.33", "Se -2.76 2.66 -1.33", "Pt 0.92 -1.60 0.00", "Se 2.76 -2.66 1.33", "Se 0.92 -3.72 -1.33", "Pt 2.76 1.60 0.00", "Se 4.61 0.53 1.33", "Se 2.76 -0.53 -1.32", "Pt 0.92 4.79 0.00", "Se 2.76 3.72 1.33", "Se 0.92 2.66 -1.33", "Pt 4.61 -1.60 0.00", "Se -4.61 -2.66 1.32", "Pt -4.61 1.60 0.00", "Se -2.76 0.53 1.33", "Se -4.61 -0.53 -1.33", "Pt -0.92 -4.79 0.00", "Pt -2.76 -1.60 0.00", "Se -0.92 -2.66 1.33", "Se -2.76 -3.72 -1.33"], "landing_from_above": ["Au -0.92 -0.53 3.05", "Pt -0.92 1.60 0.03", "Se 0.90 0.52 1.38", "Se -0.92 -0.53 -1.30", "Pt -2.76 4.79 0.00", "Se -0.92 3.73 1.34", "Se -2.75 2.65 -1.31", "Pt 0.92 -1.60 0.03", "Se 2.77 -2.66 1.34", "Se 0.92 -3.71 -1.31", "Pt 2.78 1.60 -0.01", "Se 4.61 0.54 1.31", "Se 2.75 -0.54 -1.31", "Pt 0.92 4.79 0.00", "Se 2.78 3.73 1.31", "Se 0.91 2.65 -1.31", "Pt 4.61 -1.59 0.00", "Se -4.61 -2.66 1.34", "Pt -4.62 1.60 -0.01", "Se -2.74 0.52 1.38", "Se -4.59 -0.54 -1.31", "Pt -0.92 -4.80 -0.01", "Pt -2.76 -1.60 0.03", "Se -0.92 -2.63 1.38", "Se -2.76 -3.71 -1.31"], "top_of_the_path": ["Au -1.07 -0.40 -1.33", "Pt -0.87 1.67 0.20", "Se 0.95 0.53 1.41", "Se -1.98 -2.11 -2.96", "Pt -2.71 4.82 0.11", "Se -0.86 3.88 1.49", "Se -2.70 2.65 -1.17", "Pt 0.93 -1.55 0.02", "Se 2.76 -2.63 1.37", "Se 1.03 -3.66 -1.37", "Pt 2.78 1.64 0.09", "Se 4.62 0.57 1.41", "Se 2.77 -0.47 -1.25", "Pt 0.97 4.86 0.08", "Se 2.81 3.79 1.39", "Se 0.93 2.69 -1.21", "Pt 4.60 -1.54 0.07", "Se -4.55 -2.52 1.30", "Pt -4.56 1.64 0.17", "Se -2.72 0.92 1.66", "Se -4.71 -0.37 -1.29", "Pt -0.82 -4.82 -0.15", "Pt -3.22 -2.18 -0.68", "Se -1.06 -2.62 1.02", "Se -2.50 -4.21 -1.87"]}, "notes_on_the_results": {"doubts": ["The finer k-mesh moved r²SCAN+rVV10's barrier from 1.67 to 1.94 eV, so it probably depends on the cell's size too. On that mesh the guest leaves a band partly filled, which at this coverage costs an energy that a lone atom wouldn't pay."]}, "run_times": ["relaxation with r²SCAN+rVV10 in our DFT code (3 atoms): 9 s on 8 vCPUs (AMD EPYC).", "starting structures, relaxed by the learned potential PET-MAD-S 1.6 (48 atoms): 30 s on 4 vCPUs (AMD EPYC).", "r²SCAN+rVV10 relaxations in our DFT code, with searches for lower electronic states, 23 runs (48 to 49 atoms): 60 to 570 s each on 16 vCPUs (AMD EPYC, Intel Xeon).", "a search for resting places and paths, by the learned potential PET-MAD-S 1.6 (49 atoms): 1,083 s on 8 vCPUs (AMD EPYC).", "r²SCAN+rVV10 climbing elastic band in our DFT code, with a search for lower electronic states at its top, 8 runs (49 atoms): 952 to 3,938 s each on 16 vCPUs (AMD EPYC, Intel Xeon).", "single points in our DFT code, with searches for lower electronic states, by r²SCAN+rVV10, rev-vdW-DF2, RPBE, 6 runs (1 to 49 atoms): 49 to 1,845 s each on 16 vCPUs (AMD EPYC, Intel Xeon, Intel Xeon 6975P-C).", "HSE06+rVV10 single point in our DFT code, started from r²SCAN+rVV10's, with searches for lower electronic states, 2 runs (1 to 49 atoms): 19 to 40 s each on one H200.", "HSE06+rVV10 single point in our DFT code, started from r²SCAN+rVV10's, with searches for lower electronic states, 2 runs (48 to 49 atoms): 31 to 35 s each on one H100.", "single points in our DFT code, with searches for lower electronic states, by r²SCAN+rVV10 (48 atoms): 237 s on 16 vCPUs (AMD EPYC).", "r²SCAN+rVV10 relaxation of the solid metal in our DFT code (1 atoms): 13 s on 8 vCPUs (AMD EPYC)."]}